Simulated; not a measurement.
{"formula": "Ca2Ni5Ga4", "space_group": "Fmmm", "property": "orbital make-up of the electronic states", "method": {"name": "r²SCAN, with Löwdin's projections of the states", "program": "our DFT code", "known_error": "In our tests on 61 crystals, our DFT code and VASP agreed within 0.05 eV on a centre and 1 point on a share nine times in ten, but another choice of orbitals often changes a share by 10 to 60% of itself, and typically moves a centre by 0.1 eV, or by 0.3 for an early metal's d and 0.7 for a metal's p."}, "notes": ["Our DFT code projects the states on free atoms' orbitals, made orthogonal by Löwdin's method, and our own script averages over energy, so counts and shares are approximate.", "A shell's centre is the mean energy of the middle 80% of its filled states, over all its element's atoms, and its marks are the means around their 10% and 90% points. Its count includes its share of the bonds, so a formally empty shell has one too.", "Energies are from the Fermi level, and states are counted down to −12 eV, or −17 for Ga 4s and Ga 4p. A shell may have gaps between its marks, so its centre is a mean and needn't be a level. Weight in a distant band can pull a mark far out, and the centre too.", "Densities of states are of both spins, and are converged to about 5%, except beside narrow peaks and in dips. Those at the Fermi level are averaged over about 0.1 eV, so beside a steep edge they take in its tail.", "The rest of the states lies in shells that aren't named, such as most elements' outer s, or in no orbital, as between the atoms. Most metals' empty p shells aren't projected on, so their neighbours' counts and shares take in part of that weight.", "The empty d shell of Ca is projected on for the shares, and not for the counts.", "The d shell of Ca is wide enough to take in part of the neighbours' states, so its weight at the Fermi level can be too high."], "values": {"filled_shells": {"Ni 3d": {"electrons_per_atom": 8.9, "centre_eV": -1.9, "lower_mark_eV": -3.1, "upper_mark_eV": -1.0}, "Ga 4s": {"electrons_per_atom": 1.3, "centre_eV": -6.82, "lower_mark_eV": -9.1, "upper_mark_eV": -2.5}, "Ga 4p": {"electrons_per_atom": 2.6, "centre_eV": -3.14, "lower_mark_eV": -6.5, "upper_mark_eV": -0.7}}, "states_at_the_fermi_level_per_eV_per_atom": 0.43, "mean_states_per_eV_per_atom_in_ranges_from_the_fermi_level": {"−1.5 to 0 eV": 1.05, "−0.3 to 0 eV": 0.45, "0 to 0.3 eV": 0.43, "0 to 1.5 eV": 0.45}, "shares_at_the_fermi_level_percent": {"Ni 3d": 47, "Ga 4p": 32, "Ca 3d": 9, "Ga 4s": 4, "the rest": 8}, "states_at_the_fermi_level_per_eV_per_atom_of_its_element": {"Ca 3d": 0.21, "Ni 3d": 0.44, "Ga 4s": 0.046, "Ga 4p": 0.37}}, "structure": {"cell": {"a": 5.308, "b": 9.195, "c": 14.418}, "sites": [["Ca", "8i", 0, 0, 0.3688], ["Ni", "4a", 0, 0, 0], ["Ni", "8e", 0.25, 0.25, 0], ["Ni", "8f", 0.25, 0.25, 0.25], ["Ga", "16m", 0, 0.162, 0.128]], "relaxed_in": "r²SCAN", "starting_structure": "a calculated one from the Alexandria database"}, "ground_state": {"method": "r²SCAN", "program": "our DFT code", "energy_above_hull_meV_per_atom": 46, "magnetic_order": "none"}, "notes_on_the_results": {"notes": ["Within 1.5 eV of the Fermi level the density of states, per eV and atom and averaged over about 0.1 eV, is highest (2.65) at the lower end of that range. Within 1.5 eV of the Fermi level it is lowest (0.37) at −0.40 eV."]}, "run_times": {"this_property": ["Our DFT code, r²SCAN single point with density of states, 2 runs (11 atoms, 8×8×8 k-mesh, 15×15×15 k-mesh for the density of states): 46 to 47 s each on 16 vCPUs (AMD EPYC).", "Of these, the runs added for the analysis of the shells (methods run: r²SCAN) used 12 vCPU-minutes.", "Of these, the runs added for the analysis of the Fermi level (methods run: r²SCAN) used 13 vCPU-minutes.", "A calculation may also rest on runs that weren't added for it."]}}